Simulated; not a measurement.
{"formula": "Mn3B7O13Cl", "space_group": "F-43c", "property": "magnetic ground state among collinear orders", "method": {"name": "r²SCAN+U (U = 1.7 eV on Mn)", "program": "dft", "known_error": "On oxides and halides with a U in our tests, it told rightly whether a magnet has a net moment or is an antiferromagnet in 158 of 184, missed measured ordered moments by 0.3 μB on average, and gave an order to 10 of 11 that really have none. Its competing phases and elements may have used one too. Put on one zero, their energies agreed within 0.13 meV per atom in nine of ten, but about one magnetic run in fifty ended in another state."}, "notes": ["The moments are spins alone, and a site's is that within a sphere whose radius is about 0.4 of its atom's shortest bond.", "In our tests on oxides of divalent Mn or Ni, the gap in r²SCAN with a U was mostly too narrow, by up to 1.8 eV."], "caution": "Some of these results are doubtful; see the notes after them.", "values": {"magnetic_order": "antiferromagnetic", "kind_of_order_is_decided_in_this_method": true, "net_moment_μB_per_formula_unit": 0.0, "site_moments_μB": {"Mn": [4.21, -4.21]}, "list_of_orders": [{"order": "the ground state's order (spins opposed in half of the Mn–Mn pairs at 4.33 Å, all of the other Mn–Mn pairs at 6.13 Å and all of the bridged Mn–Mn pairs at 6.13 Å)", "energy_meV_per_magnetic_atom": -4.1}, {"order": "spins opposed in half of the Mn–Mn pairs at 4.33 Å, 2/3 of the other Mn–Mn pairs at 6.13 Å and 2/3 of the bridged Mn–Mn pairs at 6.13 Å", "energy_meV_per_magnetic_atom": -2.6}, {"order": "spins opposed in 1/4 of the Mn–Mn pairs at 4.33 Å, half of the other Mn–Mn pairs at 6.13 Å and half of the bridged Mn–Mn pairs at 6.13 Å", "energy_meV_per_magnetic_atom": -2.1}, {"order": "parallel spins", "energy_meV_per_magnetic_atom": 0}]}, "structure": {"cell": {"a": 12.251}, "sites": [["Mn", "24c", 0, 0.25, 0.25], ["B", "24d", 0.25, 0, 0], ["B", "32e", 0.0797, 0.0797, 0.0797], ["O", "8a", 0, 0, 0], ["O", "96h", 0.0218, 0.0945, 0.18], ["Cl", "8b", 0.25, 0.25, 0.25]], "relaxed_in": "r²SCAN+U (U = 1.7 eV on Mn)", "starting_structure": "a calculated one from the Materials Cloud three-dimensional crystals database, as copied in the data set Massive Atomic Diversity"}, "ground_state": {"method": "r²SCAN+U", "program": "dft", "energy_above_hull_meV_per_atom": 14}, "notes_on_the_results": {"notes": ["By their coarse meshes of k-points, the list's energies can be several meV off.", "The crystal lies 14 meV per atom above another structure of this formula, one from the Materials Project in space group Pca2_1.", "Spins are opposed in half of the Mn–Mn pairs at 4.33 Å and in all at 6.13 Å. The spins form alternating (111) layers, 3.5 Å apart. The pairs that Cl bridges at over 140° are Mn–Cl–Mn at 6.13 Å (180°), all opposed.", "This is the lowest state found from nine collinear starts. The list's distances and energies, per Mn, are from rougher runs with fewer k-points, on the structure relaxed from parallel spins. With the two compared states relaxed and with the full k-points, this state lies 4.1 meV per Mn below parallel spins. In rougher runs, whose k-points may differ, another magnetic order lies only 1.6 meV per Mn above the one that is given, and has a gap in r²SCAN+U that is about 0.4 eV narrower. The list leaves out further states, from −1.2 up."]}}